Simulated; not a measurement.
{"formula": "LiCuRhF6", "space_group": "C2/c", "property": "a calculation that gave no result", "of": {"calculation": "magnetocrystalline anisotropy", "settings": {"functional": "r2SCAN", "self-consistent": false}}, "method": {"name": "magnetocrystalline anisotropy, for the crystal as relaxed in r²SCAN+U (U = 3 eV on Cu)", "program": "dft"}, "notes": ["The remaining notes are on the crystal's structure and ground state.", "In our tests on five chlorides and bromides, the gap in r²SCAN with a U was up to 1.5 eV too narrow. We have tested no fluoride, whose gap may be several eV too narrow.", "r²SCAN+U can choose the wrong magnetic order, or give one to a crystal that really has none.", "Where Cu is beyond divalent, the gap and the moments can be false: r²SCAN with a U gave both to LaCuO₃, whose films are paramagnetic metals (Wang et al., arXiv:2504.07369, 2025).", "With a U, an order of the d orbitals can distort a crystal far more than it really does."], "structure": {"cell": {"a": 4.925, "b": 8.816, "c": 8.925, "beta": 92.28}, "sites": [["Li", "4e", 0, 0.3278, 0.25], ["Cu", "4a", 0, 0, 0], ["Rh", "4e", 0, 0.662, 0.25], ["F", "8f", 0.1735, 0.1642, 0.3727], ["F", "8f", 0.1755, 0.4963, 0.3737], ["F", "8f", 0.1771, 0.1762, 0.8688]], "relaxed_in": "r²SCAN+U (U = 3 eV on Cu)", "starting_structure": "a calculated one from the Alexandria database"}, "ground_state": {"method": "r²SCAN+U", "program": "dft", "energy_above_hull_meV_per_atom": 11, "magnetic_order": "antiferromagnetic"}, "notes_on_the_results": {"notes": ["The anisotropy is not settled, since second variation couldn't be solved, and self-consistent runs alone aren't made for an order of so low a symmetry. The finest k-mesh has 75 points, with a smearing of 0.05 eV.", "The remaining notes are on the crystal's structure and ground state.", "The crystal's relaxation began in space group P-31c with 18 atoms in the primitive cell, and didn't keep that symmetry."]}, "run_times": {"this_calculation": ["r²SCAN single point with force-theorem magnetic anisotropy, stopped by an error (18 atoms, 75 k-points, spin-polarised): 53 s on 16 vCPUs (Intel Xeon).", "r²SCAN single point, 2 runs (18 atoms, 75 k-points, spin-polarised): 32 s each on 16 vCPUs (Intel Xeon).", "pymatgen, Ewald sums of magnetic dipoles: 1 s on 4 vCPUs (AMD EPYC).", "Together these used 31 vCPU-minutes."]}}